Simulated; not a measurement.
{"formula": "CaAlTaO5", "space_group": "C2/c", "property": "point defect", "of": {"defect": "F on O's site", "site": ["O", "4e", 0, 0.0744, 0.25]}, "method": {"name": "HSE06 supercell at one k-point, with the atoms held where r²SCAN left them after a search in PBEsol, and corrected for its size", "program": "VASP 6.6.1, with our DFT code for the band gap and the permittivities, and pydefect 0.10.1 for the correction"}, "notes": ["Only the nearest neighbours are listed, so longer bonds may be left out.", "In such a compound of Ta, HSE06's gap may be too wide as well as too narrow, and the levels' depths err with it.", "The remaining notes are on the crystal's structure and ground state.", "In a wide-gap oxide of Ti, V, Nb, Ta, Mo or W, the gap in r²SCAN is typically 0 to 15% below the measured edge of absorption, by our tests."], "caution": "Some of these results are doubtful; see the notes after them.", "values": {"host_band_gap_eV": 5.54, "stable_charges": [1, 0], "further_charges_may_be_stable": true, "transition_levels": [{"charges": "+1/0", "above_valence_band_eV": null, "below_conduction_band_eV": null}]}, "structure": {"cell": {"a": 6.719, "b": 8.939, "c": 7.368, "beta": 114.4}, "sites": [["Ca", "4e", 0, 0.3325, 0.25], ["Al", "4e", 0, 0.6835, 0.25], ["Ta", "4a", 0, 0, 0], ["O", "4e", 0, 0.0744, 0.25], ["O", "8f", 0.1037, 0.2038, 0.6128], ["O", "8f", 0.1913, 0.4419, 0.9127]], "relaxed_in": "r²SCAN", "starting_structure": "a calculated one from the Materials Project"}, "ground_state": {"method": "r²SCAN", "program": "our DFT code", "energy_above_hull_meV_per_atom": 7, "magnetic_order": "none"}, "notes_on_the_results": {"notes": ["Charges from +1 to −1 were calculated, in a supercell of 80 atoms whose images lie 10.3 Å apart. There, at one mean-value k-point, away from Γ, VASP relaxed 13 defect structures with PBEsol, and then, with r²SCAN, the best at each charge that the defect held. A relaxation stops, often at its first step in the second functional, once it is predicted to gain under 4 meV more in the first or 8 meV in the second, and that gain is counted. One that runs out of steps may have up to 50 meV left. The size correction (after Kumagai and Oba) uses a static permittivity of 12 to 55 by axis. Of three sites it is on the one that is lowest at a charge of +1, by 0.19 and 0.31 eV in PBEsol. Its other charges were started only there, and on another site its levels may differ.", "VASP then ran HSE06 on three of the defect's structures and on the perfect cell, with the atoms held. Those are the states that were stable in r²SCAN or might become so, and the hybrid hasn't tested any other charge. The valence-band top is the perfect cell's highest level, moved by r²SCAN's step from its k-point to the true top, and the gap of 5.5 eV is HSE06's by our DFT code. These values leave out spin–orbit coupling, which narrows the ground state's gap by 0.05 eV.", "As the Fermi level rises through the gap, the defect's charge goes from +1 to 0. (+1/0) isn't settled: at a charge of 0, the study in r²SCAN, with self-interaction taken out, traps its electron, and the hybrid binds it less than that study does, and by under 0.6 eV if at all, on a structure from that study. Whatever that state's energy, the charges +1 and −1 cross 5.43 eV above the valence-band top and 0.12 eV below the conduction-band bottom, so the donor level is at least that deep. It isn't known whether the defect can turn negative.", "Counting from the valence-band top, the study from r²SCAN's energies, in the same gap, has (+1/0) at 4.72 eV. That study's energy at a charge of 0 isn't plain r²SCAN's, whose self-interaction tends to spread a carrier. The trapped electron's energy is taken from its orbital, as calculated in the same structure without that carrier.", "At a charge of +1, it has 2 Ta at 2.14 Å and 1 Ca at 2.32 Å, where O had 2 Ta at 1.96 Å and 1 Ca at 2.31 Å.", "With self-interaction taken out, the study in r²SCAN traps an electron 0.82 eV from the conduction-band bottom, at a charge of 0. Methods can differ by half an eV or more on such a carrier, even on one structure.", "These further numbers aren't settled. A state at a charge of 0 isn't counted, since a carrier is bound less than in r²SCAN with its self-interaction taken out. If it is counted, then by HSE06's own states, at +1, 0 and −1, (+1/0) lies 0.26 eV below the conduction-band bottom.", "No starting structure put a second electron into the first one's distortion, so a state with two may lie lower than any here, which would deepen its level or add one."], "on_the_method": {"known_error": "Twenty donors' levels were 0.13 eV from measured ones on average, but the eight deeper than 0.1 eV were 0.3 off and the worst 1.2."}}, "run_times": {"this_property": ["Our DFT code, r²SCAN single point (16 atoms, 48 k-points): 11 s on 4 vCPUs (Intel Xeon Platinum 8488C).", "Our DFT code, HSE06 single point with band energies (16 atoms, 30 k-points, bands at 2 k-points): 37 s on 16 vCPUs (AMD EPYC).", "Our DFT code, r²SCAN single point with band energies (16 atoms, 96 k-points, bands at 4 k-points): 16 s on 4 vCPUs (AMD EPYC).", "Our DFT code, r²SCAN DFPT Γ-point phonons, permittivity and Born charges with their ground state (16 atoms, 48 k-points, further k-points of its own for the field's response): 32 s on 16 vCPUs (AMD EPYC).", "pydefect, finite-size charge corrections, 17 runs: 2 to 3 s each on 4 vCPUs (AMD EPYC), summing to 49 s.", "Its runs, timed or not, include those on the perfect crystal, and the semilocal search for the defect's structures."]}}